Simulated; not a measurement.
{"formula": "Mn2Pd3Au2", "space_group": "C2/m", "property": "electric field gradients and quadrupole couplings", "method": {"name": "r²SCAN", "program": "our DFT code", "known_error": "These runs use our DFT code's usual PAW data, as the ground state did."}, "notes": ["The gradients are for atoms at rest. Vzz is the tensor's principal value of largest size. A coupling is the size of eQVzz/h, for the isotope's tabulated quadrupole moment Q (Stone, IAEA, INDC(NDS)-0833, 2021). A site's number counts its element's sites in the structure's order.", "Spin–orbit coupling is left out, which can move the gradients at and beside Au. In our tests it moved some heavy elements' by next to nothing, and Bi's in Bi₂Se₃ by over half.", "The gradients are those of the magnetic state, whose order, uneven filling of the orbitals or slight distortion can give a site a gradient or an asymmetry that the structure's symmetry forbids. Where it makes a site's atoms differ, the largest is given. An NQR line leaves out the hyperfine field of that order, which would split it.", "The remaining notes are on the crystal's structure and ground state.", "r²SCAN can give a metal moments that are too large, or that the real one lacks, and can choose the wrong order."], "caution": "Some of these results are doubtful; see the notes after them.", "values": {"sites": {"Mn": {"Vzz_1e21_V_per_m2": 1.06, "asymmetry": 0.64, "isotope": "55Mn", "quadrupole_coupling_size_MHz": 8.45, "highest_NQR_line_MHz": 2.37}, "Pd1": {"Vzz_1e21_V_per_m2": -5.53, "asymmetry": 0.17, "isotope": "105Pd", "quadrupole_coupling_size_MHz": 88.2, "highest_NQR_line_MHz": 26.3}, "Pd2": {"Vzz_1e21_V_per_m2": 2.22, "asymmetry": 0.31, "isotope": "105Pd", "quadrupole_coupling_size_MHz": 35.4, "highest_NQR_line_MHz": 10.4}, "Au": {"Vzz_1e21_V_per_m2": 5.42, "asymmetry": 0.96, "Vzz_axis": "along b", "isotope": "197Au", "quadrupole_coupling_size_MHz": 71.7, "highest_NQR_line_MHz": 41.0}}}, "structure": {"cell": {"a": 8.955, "b": 3.894, "c": 6.354, "beta": 98.26}, "sites": [["Mn", "4i", 0.4244, 0, 0.2649], ["Pd", "2a", 0, 0, 0], ["Pd", "4i", 0.2817, 0, 0.8558], ["Au", "4i", 0.1378, 0, 0.4245]], "relaxed_in": "r²SCAN", "starting_structure": "a calculated one from the Alexandria database"}, "ground_state": {"method": "r²SCAN", "program": "our DFT code", "energy_above_hull_meV_per_atom": 54, "magnetic_order": "antiferromagnetic"}, "notes_on_the_results": {"notes": ["By Löwdin's projections in our DFT code, Au's d orbitals hold 9.72 electrons, and dxy + dx²−y² − (dxz + dyz)/2 − dz² is −0.01, with z along the axis of Vzz. These counts move charge from anions to cations, so they compare only between sites with like neighbours, and to about 0.03 electron. A positive imbalance makes Vzz more positive, but uneven p orbitals, which aren't counted, often outweigh it.", "The gradient at Pd1 and Pd2 is what is left of large parts that cancel. In our repeats of gradients over 0.3 × 10²¹ V/m² that passed our other checks, our DFT code's and VASP's sizes differed by over a quarter at 3 of 36 sites of Pd.", "The gradient at Au is less sure than the known error says. Those of linear gold(I) were 11 to 38% too small, and those of square-planar gold(III) up to 1.9 mm/s off, most of all where the measured one is near zero.", "At Mn, Pd1 and Pd2, a coarser mesh of k-points may change the gradient by up to a quarter, or by 0.04 × 10²¹ V/m² where it is small.", "Where the asymmetry is near 1, Vzz's sign and axis say little."]}, "run_times": {"this_property": ["Our DFT code, r²SCAN single point with electric field gradients (14 atoms, 882 k-points, spin-polarised): 95 s on 16 vCPUs (Intel Xeon).", "Our DFT code, r²SCAN single point with electric field gradients on a coarser k-mesh as a check (14 atoms, 432 k-points, spin-polarised): 77 s on 16 vCPUs (Intel Xeon).", "Our DFT code, r²SCAN single point (14 atoms, 432 k-points, spin-polarised): 42 s on 16 vCPUs (AMD EPYC).", "Together these used 57 vCPU-minutes."]}}